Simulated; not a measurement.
{"molecule": "MoCpH(CO)2", "what": "The cross section and rate for the ionisation of dicarbonyl(cyclopentadienyl)hydridomolybdenum by electrons, with its polarisability, in the gas", "formula": "C7H6MoO2", "ligands": {"Cp": "cyclopentadienyl", "CO": "carbonyl"}, "about": "Each species is calculated as one molecule in vacuum, in its lowest form found. Molecules are chosen to fill series, and some have never been made.", "series": ["The ions of MCpH(CO)2, in the gas", "The ions of MoCp(CO)2X, in the gas", "The ions of MoCpH(CO)ₙ, in the gas"], "method": {"structure": "The lowest form found of the neutral, a singlet, from starts that the learned potential OrbMol-v2 proposed. It was relaxed in ωB97X-D3(BJ), in PySCF.", "cross_section": "The binary-encounter-Bethe (BEB) model of Kim and Rudd (Phys. Rev. A 50, 3954), a formula with no fitted constant, on the binding and kinetic energies of Hartree–Fock orbitals from PySCF 2.15.1. Those are in def2-TZVP. The level with the largest share (97%) of the orbital that ωB97X-D3(BJ)'s ion lacks is moved to ωB97M-V's vertical ionisation energy, as is any that lies above that, and the others keep Hartree–Fock's energies, which are often too deep. The rates depend strongly on those levels, so they're rougher than the peak. It's the total over all the ions that a collision gives, but leaves out excitation followed by autoionisation. Orbitals of like energies are listed together. Atoms beyond Ne have that basis uncontracted, and SBKJC core potentials, after Huo and Kim (Chem. Phys. Lett. 319, 576). Ionisation from those cores is left out.", "on_G₀W₀'s_levels": "The same sum, on ωB97X-D3(BJ)'s orbitals in that basis, with their binding energies from PySCF's G₀W₀ (density-fitted, by analytic continuation), and with no level moved. Each estimates a band of the photoelectron spectrum, without spin–orbit coupling, though beyond about 20 eV a real band often breaks up into satellites. Levels that DFT puts deeper than 40 eV only keep DFT's energies, and are marked so. A level's make-up is Löwdin's, in the free atoms' orbitals.", "dipole_and_polarisability": "ωB97M-V without its VV10 term, in PySCF, with all electrons in x2c-TZVPPall and diffuse functions. The polarisability is the electronic part alone, from the dipole in small static fields."}, "checks_against_measurements": ["On 1 measured peak cross section of a transition metal's compound, BEB on Hartree–Fock's levels is off by 0.30 Å² (2.0%), but that is too few to judge. BEB on G₀W₀'s levels is off by 9.7%.", "The rates, and the cross sections away from the peak, aren't checked.", "On 23 measured first photoelectron bands of transition metals' compounds (mostly closed shells), G₀W₀ is off by a mean of 0.25 eV (2.6%) and at most 0.7 eV, which passes the limit of 5% that was set beforehand. Their deeper levels aren't checked.", "On 16 measured polarisabilities (of hydrides, halides, three metallocenes and OsO4), ωB97M-V is off by a mean of 0.31 Å³ (3.6%), which passes the limit of 6% that was set beforehand, as do its trends. It had no case like this one, so this counts as unchecked."], "doubts": ["Some of these results are doubtful; see the notes after them."], "vertical_ionisation_energy_eV": {"ωB97M-V": 7.39, "PBE0-D3(BJ)": 7.47, "r²SCAN-D4": 7.51, "B2GP-PLYP-D3(BJ)": 7.56}, "Hartree–Fock_orbitals_[binding_eV,kinetic_eV,electrons]": [[8.3, 45.4, 2], [8.5, 44.9, 2, "moved to the ionisation energy"], [10.1, 32.0, 4], [11.3, 31.6, 2], [14.5, 31.4, 2], [14.9, 36.5, 4], [15.6, 35.6, 4], [16.7, 50.8, 10], [17.5, 44.0, 2], [19.8, 26.1, 2], [20.7, 36.0, 4], [21.3, 67.2, 4], [26.8, 41.4, 4], [32.4, 39.0, 2], [40.1, 77.1, 4], [50.1, 49.2, 6], [81.2, 32.6, 2], [307.1, 436.0, 14], [561.2, 794.4, 4]], "BEB_cross_section_Å²": {"8 eV": 0.128, "10 eV": 0.85, "12 eV": 2.14, "15 eV": 4.09, "20 eV": 8.07, "30 eV": 14.6, "50 eV": 20.1, "70 eV": 21.5, "100 eV": 21.2, "200 eV": 17.2, "500 eV": 10.3, "1000 eV": 6.28}, "its_peak": {"eV": 78, "Å²": 21.6}, "BEB_rate_coefficient_for_Maxwellian_electrons_m³_per_s": {"kT = 2 eV": {"value": 1.1e-15, "with_the_methods'_highest_and_lowest_ionisation_energies": [1.1e-15, 1.1e-15]}, "kT = 3 eV": {"value": 6.5e-15, "with_the_methods'_highest_and_lowest_ionisation_energies": [6.3e-15, 6.5e-15]}, "kT = 5 eV": {"value": 3.4e-14, "with_the_methods'_highest_and_lowest_ionisation_energies": [3.3e-14, 3.4e-14]}, "kT = 10 eV": {"value": 1.5e-13, "with_the_methods'_highest_and_lowest_ionisation_energies": [1.5e-13, 1.5e-13]}}, "on_G₀W₀'s_levels": {"G₀W₀_levels_[binding_eV,kinetic_eV,electrons,make-up]": [[7.4, 46.8, 4, "69% Mo 4d"], [9.7, 33.8, 2, "82% C 2p"], [10.0, 33.6, 2, "78% C 2p"], [10.5, 35.4, 2, "40% H 1s, 40% Mo 4d"], [13.4, 36.6, 4, "74% C 2p"], [13.7, 37.2, 2, "77% C 2p"], [13.9, 41.9, 2, "56% C 2p"], [14.3, 35.6, 2, "68% C 2p, 24% H 1s"], [14.7, 50.5, 8, "52% O 2p, 32% C 2p"], [14.9, 49.7, 2, "57% O 2p, 34% C 2p"], [15.1, 44.0, 2, "38% C 2p, 32% O 2p"], [17.9, 68.8, 2, "50% O 2p, 21% C 2s"], [18.0, 27.4, 2, "53% C 2p, 29% H 1s"], [18.1, 61.3, 2, "39% O 2p, 23% C 2s"], [18.5, 37.5, 4, "46% C 2p, 25% C 2s"], [23.0, 42.2, 4, "55% C 2s, 29% C 2p"], [27.4, 39.6, 2, "62% C 2s, 24% C 2p"], [33.6, 78.2, 4, "58% O 2s"], [44.7, 49.4, 6, "96% Mo 4p", "DFT's"], [71.6, 33.0, 2, "94% Mo 4s", "DFT's"], [281.0, 435.4, 14, "99% C 1s", "DFT's"], [524.4, 793.7, 4, "100% O 1s", "DFT's"]], "BEB_cross_section_Å²": {"8 eV": 0.251, "10 eV": 1.15, "12 eV": 2.63, "15 eV": 5.03, "20 eV": 10.2, "30 eV": 17.6, "50 eV": 23.5, "70 eV": 24.9, "100 eV": 24.3, "200 eV": 19.5, "500 eV": 11.6, "1000 eV": 7.06}, "its_peak": {"eV": 75, "Å²": 24.9}, "BEB_rate_coefficient_for_Maxwellian_electrons_m³_per_s": {"kT = 2 eV": 1.5e-15, "kT = 3 eV": 8.3e-15, "kT = 5 eV": 4.2e-14, "kT = 10 eV": 1.9e-13}, "agreement": "Its first level, at 7.35 eV, is 1% below ωB97M-V's vertical ionisation energy. Its peak is 16% above that on Hartree–Fock's levels, and its rate at kT = 3 eV is 26% above theirs."}, "in_ωB97M-V": {"dipole_moment_D": 3.49, "mean_polarisability_Å³": 18.6}, "atoms_in_ωB97X-D3(BJ)_Å": "Mo 0.000 0.000 0.000; C -2.052 0.460 0.785; C -1.499 1.657 0.208; C -0.396 2.067 1.019; C -0.266 1.117 2.066; C -1.288 0.138 1.949; H -2.938 -0.067 0.435; H -1.894 2.192 -0.653; H 0.221 2.953 0.873; H 0.515 1.123 2.829; H -1.464 -0.694 2.629; H -0.913 -0.250 -1.377; C -0.218 -1.934 -0.370; O -0.463 -3.038 -0.581; C 0.955 0.635 -1.615; O 1.414 1.073 -2.575", "notes_on_the_results": {"doubts": ["The triplet of MoCpH(CO)2 lies too close to its singlet to be sure of its spin."]}, "run_times": ["ωB97X-D3(BJ) relaxations of a neutral species, with its vibrations, and its single points in four functionals and with spin–orbit coupling, and its ions at that structure, its Hartree–Fock orbitals and its dipole in small fields, in PySCF (16 atoms): 2,426 s on 8 vCPUs (AMD EPYC).", "ωB97X-D3(BJ) single points of a neutral and its cation, with the neutral's Hartree–Fock orbitals and G0W0 levels, in PySCF (16 atoms): 290 s on 8 vCPUs (AMD EPYC)."]}